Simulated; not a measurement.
{"formula": "Ta2CoNi6", "space_group": "C2/m", "property": "relaxed structure and formation energy", "method": {"name": "r²SCAN", "program": "dft", "known_error": "On magnetic metals in our tests, it missed measured formation enthalpies by 0.08 eV per atom and volumes by 2% on average. Its competing phases and elements may have used any of our builds. Put on one zero, their energies agreed within 0.13 meV per atom in nine of ten, but about one magnetic run in fifty ended in another state."}, "notes": ["A learned potential took the relaxation's first steps, and DFT finished it. No distortion of lower symmetry was looked for, except any that an order of spins or orbitals brings, so the crystal may be unstable against one.", "The values with spin–orbit coupling rest on a further run, with no atom moved and the spins started along c. All the others leave it out.", "The hull is built from a list of measured and predicted phases of these elements, in the same method. Most of those were relaxed by a learned potential and then loosely by DFT, which in a few left the potential's cell as it was.", "In our tests the cohesive energies of 22 transition metals missed by 0.4 eV per atom on average, and a compound carries its elements' errors in proportion.", "The states at the Fermi level are averaged over about 0.1 eV.", "A label such as Ni1 counts that element's sites, in the structure's order.", "The formation energy is relative to bcc Ta, ferromagnetic fcc Co (lower in r²SCAN than its usual form) and ferromagnetic fcc Ni.", "Our list of phases has no other structure of this formula, so none was compared.", "r²SCAN puts the magnetic metals Cr, Fe and Co too low in energy beside many of their compounds, so one that has been made can seem unstable, most of all where that element is among its competing phases. In our tests, the formation energies of CoSb, Co₂P, Zr₂Co, HfCo₂, FeGe, FeSi and Cr₃Si lay about 0.1 to 0.2 eV per atom above measured ones, but those of Pt's alloys with Cr or Fe (CrPt₃, FePt, FePt₃ and Fe₃Pt) lay about as far below.", "r²SCAN can give a metal moments that are too large, or that the real one lacks, and can choose the wrong order."], "values": {"formation_energy_eV_per_atom": -0.171, "energy_above_hull_meV_per_atom": 132, "cohesive_energy_eV_per_atom": 5.57, "band_gap_eV": 0.0, "states_at_fermi_level_per_eV_per_atom": 0.72, "unenhanced_sommerfeld_coefficient_mJ_per_K2_per_mol_of_atoms": 1.69, "density_g_per_cm3": 11.97, "volume_Å3_per_atom": 11.92, "magnetic_order": "antiferromagnetic", "kind_of_order_is_decided_in_this_method": true, "net_moment_μB_per_formula_unit": 0.0, "formation_energy_with_spin_orbit_eV_per_atom": -0.176, "band_gap_with_spin_orbit_eV": 0.0, "states_at_fermi_level_with_spin_orbit_per_eV_per_atom": 0.72, "dimensions_of_bonding": 3, "is_polar": false, "nearest_neighbours_Å": {"Ni–Ni": 2.48, "Ta–Co": 2.49, "Ta–Ni": 2.51}, "neighbours": {"Ta": "2 Co at 2.49 Å, 9 Ni at 2.51 to 2.64 Å and 1 Ta at 2.87 Å [cuboctahedron]", "Co": "4 Ta at 2.49 Å and 8 Ni (6 at 2.58 and 2 at 2.59 Å) [cuboctahedron]", "Ni1": "7 Ni at 2.53 to 2.70 Å, 1 Co at 2.58 Å and 4 Ta (2 at 2.59 and 2 at 2.64 Å) [cuboctahedron]", "Ni2": "3 Ta (2 at 2.52 and 1 at 2.57 Å), 8 Ni (5 at 2.53, 2 at 2.60 and 1 at 2.70 Å) and 1 Co at 2.59 Å [cuboctahedron]", "Ni3": "8 Ni (2 at 2.48, 4 at 2.53 and 2 at 2.55 Å), 2 Ta at 2.51 and 2.61 Å and 2 Co at 2.58 Å [cuboctahedron]"}, "shortest_distances_of_other_pairs_Å": {"Co–Co": 3.55}, "lowest_mixture_of_other_formulas": [{"formula": "TaNi3", "space_group": "I4/mmm", "share_of_atoms": 0.889, "formation_energy_eV_per_atom": -0.341, "structure_is_from": "the Materials Project"}, {"formula": "Co", "share_of_atoms": 0.111}], "energy_above_that_mixture_meV_per_atom": 132}, "structure": {"cell": {"a": 10.952, "b": 3.547, "c": 5.843, "beta": 109.1}, "sites": [["Ta", "4i", 0.439, 0, 0.6833], ["Co", "2a", 0, 0, 0], ["Ni", "4i", 0.1097, 0, 0.671], ["Ni", "4i", 0.2258, 0, 0.3283], ["Ni", "4i", 0.3289, 0, 0.9981]], "relaxed_in": "r²SCAN", "before_relaxation": {"source": "a calculated one from the Alexandria database", "space_group": "C2/m", "cell": {"a": 11.097, "b": 3.598, "c": 5.857, "beta": 109.08}, "sites": [["Ta", "4i", 0.4398, 0, 0.6854], ["Co", "2a", 0, 0, 0], ["Ni", "4i", 0.1098, 0, 0.6699], ["Ni", "4i", 0.225, 0, 0.3293], ["Ni", "4i", 0.3287, 0, 0.9992]]}}, "run_times": {"relaxation_and_ground_state": ["The learned potential PET-OMat, first guess at the structure, which DFT may not use (9 atoms): 9 s on 4 vCPUs (AMD EPYC).", "r²SCAN single point, 3 runs (9 atoms): from 24 s (300 k-points, light settings) to 40 s (300 k-points, spin-polarised, light settings) on 4 vCPUs (Intel Xeon), summing to 89 s.", "r²SCAN single point, 11 runs (spin-polarised): from 9 s (9 atoms, 384 k-points, light settings) to 2.4 min (36 atoms, 96 k-points, light settings) on 16 vCPUs, summing to 7.7 min.", "r²SCAN relaxation (9 atoms, 392 k-points, spin-polarised, 6 steps): 40 s on 16 vCPUs (Intel Xeon).", "r²SCAN single point with band energies, 2 runs (18 atoms, 450 k-points, spin-polarised): 65 s (bands at 158 k-points) and 1.9 min (bands at 157 k-points) on 16 vCPUs (Intel Xeon).", "r²SCAN single point with density of states (18 atoms, 108 k-points, 864-point k-mesh for the density of states, spin-polarised): 68 s on 16 vCPUs (Intel Xeon).", "r²SCAN+SOC single point with density of states (18 atoms, 108 k-points, 864-point k-mesh for the density of states): 4.8 min on 16 vCPUs (Intel Xeon).", "Together these used 4.7 vCPU-hours."]}}